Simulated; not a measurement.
{"formula": "KNaBeCl4", "space_group": "P2_1/m", "property": "orbital make-up of the electronic states", "method": {"name": "r²SCAN+rVV10, with Löwdin's projections of the states", "program": "our DFT code", "known_error": "In our tests on 61 crystals, our DFT code and VASP agreed within 0.05 eV on a centre and 1 point on a share nine times in ten, but another choice of orbitals often changes a share by 10 to 60% of itself, and typically moves a centre by 0.1 eV, or by 0.3 for an early metal's d and 0.7 for a metal's p."}, "notes": ["Our DFT code projects the states on free atoms' orbitals, made orthogonal by Löwdin's method, and our own script averages over energy, so counts and shares are approximate.", "A shell's centre is the mean energy of the middle 80% of its filled states, over all its element's atoms, and its marks are the means around their 10% and 90% points. Its count includes its share of the bonds, so a formally empty shell has one too.", "Energies are from the valence-band top, and states are counted down to −17 eV. A shell may have gaps between its marks, so its centre is a mean and needn't be a level. Weight in a distant band can pull a mark far out, and the centre too.", "The shares of the highest filled and the lowest empty state are means over any states that are degenerate with them. Those within 0.3 eV can differ, since a flatter band nearby can outweigh that state.", "The remaining notes are on the crystal's structure and ground state.", "The gap of a halide in r²SCAN+rVV10 is typically 25 to 35% too narrow, by our tests."], "caution": "Some of these results are doubtful; see the notes after them.", "structure": {"cell": {"a": 6.302, "b": 6.659, "c": 8.217, "beta": 108.56}, "sites": [["K", "2e", 0.2243, 0.25, 0.4297], ["Na", "2e", 0.2799, 0.25, 0.9518], ["Be", "2e", 0.7133, 0.25, 0.8131], ["Cl", "2e", 0.9008, 0.25, 0.6519], ["Cl", "2e", 0.9069, 0.25, 0.0599], ["Cl", "4f", 0.4936, 0.5079, 0.2346]], "relaxed_in": "r²SCAN+rVV10", "starting_structure": "a calculated one from the Alexandria database"}, "values": {"filled_shells": {"K 3p": {"electrons_per_atom": 6.0, "centre_eV": -11.34, "lower_mark_eV": -11.4, "upper_mark_eV": -11.3}, "Cl 3p": {"electrons_per_atom": 5.5, "centre_eV": -1.35, "lower_mark_eV": -3.0, "upper_mark_eV": -0.3}}, "shares_within_0.3_eV_of_the_valence_band_top_percent": {"Cl 3p": 99, "the rest": 1}, "shares_within_0.3_eV_of_the_conduction_band_bottom_percent": {"Cl 3p": 2, "the rest": 98}, "shares_of_the_highest_filled_state_percent": {"Cl 3p": 100}, "shares_of_the_lowest_empty_state_percent": {"the rest": 100}}, "ground_state": {"method": "r²SCAN+rVV10", "program": "our DFT code", "energy_above_hull_meV_per_atom": 2, "magnetic_order": "none"}, "notes_on_the_results": {"notes": ["The highest energy at which K 3p holds most of the states is −11.24 eV, and the next band begins 7.40 eV above that.", "The rest of the states lies in shells that aren't named, such as most elements' outer s, or in no orbital, as between the atoms. At the conduction-band bottom it is so large that the named shells are a poor description. Most metals' empty p shells aren't projected on, so their neighbours' counts and shares take in part of that weight."]}, "run_times": {"this_property": ["Our DFT code, r²SCAN+rVV10 single point with density of states (14 atoms, 80 k-points, 630-point k-mesh for the density of states): 43 s on 16 vCPUs (Intel Xeon)."]}}